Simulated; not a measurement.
{"formula": "Ca2ZnSn3", "space_group": "P6_3/mmc", "property": "relaxed structure and formation energy", "method": {"name": "r²SCAN", "program": "dft", "known_error": "On alloys and other crystals with few anions or none in our tests, it missed measured formation enthalpies by 0.05 eV per atom and volumes by 1.5% on average. Its competing phases and elements may have used any of our builds. Put on one zero, their energies agreed within 0.13 meV per atom in nine of ten, but about one magnetic run in fifty ended in another state."}, "notes": ["A learned potential took the relaxation's first steps, and DFT finished it. No distortion of lower symmetry was looked for, except any that an order of spins or orbitals brings, so the crystal may be unstable against one.", "The values with spin–orbit coupling rest on a further run, with no atom moved. All the others leave it out.", "The hull is built from a list of measured and predicted phases of these elements, in the same method. Most of those were relaxed by a learned potential and then loosely by DFT, which in a few left the potential's cell as it was.", "The states at the Fermi level are averaged over about 0.1 eV.", "A label such as Sn1 counts that element's sites, in the structure's order.", "The formation energy is relative to fcc Ca, hcp Zn and grey Sn.", "Our list of phases has no other structure of this formula, so none was compared.", "r²SCAN puts grey tin, the reference for Sn, about 0.1 eV per atom too far below white tin, the metal (against the real difference in Mehl et al., arXiv:2010.07168). So a metal's formation energy can be about 0.1 eV too high for each Sn atom, as our fit to measured intermetallics also finds, with a wide scatter. That changes its energy above the hull only where elemental Sn is a competing phase."], "values": {"formation_energy_eV_per_atom": -0.538, "energy_above_hull_meV_per_atom": 32, "cohesive_energy_eV_per_atom": 3.11, "band_gap_eV": 0.0, "states_at_fermi_level_per_eV_per_atom": 0.1, "unenhanced_sommerfeld_coefficient_mJ_per_K2_per_mol_of_atoms": 0.24, "density_g_per_cm3": 5.03, "volume_Å3_per_atom": 27.6, "magnetic_order": "none", "formation_energy_with_spin_orbit_eV_per_atom": -0.539, "band_gap_with_spin_orbit_eV": 0.0, "states_at_fermi_level_with_spin_orbit_per_eV_per_atom": 0.1, "dimensions_of_bonding": 3, "is_polar": false, "nearest_neighbours_Å": {"Zn–Sn": 2.62, "Sn–Sn": 2.9, "Ca–Sn": 3.25}, "neighbours": {"Ca": "6 Sn (3 at 3.25 and 3 at 3.35 Å) and 3 Zn at 3.35 Å", "Zn": "3 Sn at 2.62 Å and 6 Ca at 3.35 Å", "Sn1": "3 Zn at 2.62 Å and 6 Ca at 3.35 Å", "Sn2": "3 Sn at 2.90 Å and 3 Ca at 3.25 Å"}, "lowest_mixture_of_other_formulas": [{"formula": "CaSn2", "space_group": "R-3m", "share_of_atoms": 0.5, "formation_energy_eV_per_atom": -0.548, "structure_is_by_analogy": true}, {"formula": "CaZnSn", "space_group": "P6_3mc", "share_of_atoms": 0.5, "formation_energy_eV_per_atom": -0.59, "structure_is_from": "the Materials Project"}], "energy_above_that_mixture_meV_per_atom": 32}, "structure": {"cell": {"a": 4.53, "c": 18.634}, "sites": [["Ca", "4e", 0, 0, 0.1376], ["Zn", "2c", "1/3", "2/3", 0.25], ["Sn", "2d", "1/3", "2/3", 0.75], ["Sn", "4f", "1/3", "2/3", 0.0339]], "relaxed_in": "r²SCAN", "before_relaxation": {"source": "a calculated one, made by putting other elements into a structure from the Materials Project or the Crystallography Open Database and relaxing it with the learned potential PET-OMat", "space_group": "P6_3/mmc", "cell": {"a": 4.643, "c": 17.75}, "sites": [["Ca", "4e", 0, 0, 0.1361], ["Zn", "2c", "1/3", "2/3", 0.25], ["Sn", "2d", "1/3", "2/3", 0.75], ["Sn", "4f", "1/3", "2/3", 0.0348]]}}, "notes_on_the_results": {"notes": ["No moments survive from a start with parallel spins.", "It has no gap, as the valence and conduction bands overlap, by at least 0.62 eV.", "With spin–orbit coupling it has no gap, as the valence and conduction bands overlap by at least 0.56 eV. Without it there is none, as they overlap by at least 0.62 eV. The two overlaps come from different k-points, so a change in them needn't all be the coupling's."]}, "run_times": {"relaxation_and_ground_state": ["r²SCAN single point, 4 runs (12 atoms): from 10 s (50 k-points, spin-polarised) to 11 s (128 k-points, light settings) on 4 vCPUs, summing to 41 s.", "r²SCAN relaxation (12 atoms, 128 k-points, 5 steps): 20 s on 4 vCPUs (Intel Xeon 6975P-C).", "r²SCAN single point with band energies, 3 runs (12 atoms, 243 k-points): from 12 s (bands at 24 k-points) to 27 s (bands at 90 k-points) on 4 vCPUs (Intel Xeon 6975P-C), summing to 53 s.", "r²SCAN single point with band energies (12 atoms, 243 k-points, bands at 245 k-points): 17 s on 16 vCPUs (AMD EPYC).", "r²SCAN single point with density of states (12 atoms, 98 k-points, 784-point k-mesh for the density of states): 6 s on 16 vCPUs (AMD EPYC).", "r²SCAN+SOC single point with density of states (12 atoms, 98 k-points, 784-point k-mesh for the density of states): 4 s on one H100 GPU.", "r²SCAN+SOC single point with band energies (12 atoms, 98 k-points, bands at 9 k-points): 15 s on 16 vCPUs (Intel Xeon).", "Together these used 18 vCPU-minutes and 4 s of an H100."]}}